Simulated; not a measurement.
{"material": "amorphous Ga₀.₉Be₀.₁O₁.₄₅ on GaN", "family": "amorphous insulators on GaN and silicon carbide", "design": {"channel": "GaN", "host": "Ga", "guest": "Be", "share": 0.1, "nitrogen": 0}, "what": "one periodic stack of amorphous Ga₀.₉Be₀.₁O₁.₄₅ and GaN(0001), with two interfaces", "formula": "Be5Ga168H18N120O86", "method": "Quenched from the melt with the learned potential PET-MAD, and partly relaxed in r²SCAN with the channel's inner planes held. The barriers use this stack's line-up, HSE06 edges for the channel, and dielectric-dependent PBE0 edges for the vibrating glass. The channel is two mirrored halves, whose backs are capped with hydrogen and face each other across a gap.", "check_against_measurements": {"summary": "Barriers for holes were compared with 18 photoemission values from three groups, mostly of simple oxides on GaN. A change of insulator within one group's values was 0.63 eV off, against 1.03 eV for predicting no change, but among the metal oxides alone it was hardly better than predicting no change. Barriers for electrons failed the same check (1.6 eV off, no better than no change), and oxynitrides, the interface's own dipole and the other properties are unchecked.", "properties": {"barrier for holes": {"bar": "missed, with an error in a change of 0.63 eV, where 0.5 was allowed and predicting no change gives 1.03", "least_change_taken_as_resolved": "0.65 eV"}}, "failed": {"barrier for electrons": "an error in a change of 1.63 eV, against a bar of 0.50 and 1.60 for predicting no change"}}, "known_limit": "Against 12 measured cases on GaN and SiC, ten of this method's conduction edges were within about 0.8 eV, as often high as low. MgO's was about 3 eV too low, and that of an oxide of Al and Ti 1.5 eV too high. So a change in the barrier for electrons between insulators was no better than predicting none.", "caveats": ["By our own rule, a cell is partly crystallised if its cations' strongest Bragg peak is over half a perfect crystal's. Glassy ones have 0.15 to 0.4 of it, and some lie between.", "The hybrid's gaps of these glasses can miss those of real films by about 2 eV either way. Silica's is 9.9 eV against a measured 8.9 (Afanas'ev and Stesmans, 2000), and MgO's barriers on GaN are 2.3 eV for holes and 0.1 for electrons, against a measured 1.2 and 2.8 (Supardan and colleagues, 2019)."], "against_photoemission": "This very pair wasn't compared. In the check's Ga₂O₃ on GaN, the insulator's conduction edge over the channel's valence edge is 0.38 eV below one group's measured value, and the barrier for holes is within 0.1 eV of one group's measured value. This design may miss by another amount.", "quench_ps": 14.1, "partly_crystallised": false, "strongest_bragg_peak_of_the_cations": 0.164, "barriers_ev": {"electrons": 0.344, "holes": 1.275}, "r2scan_gap_at_one_k_point_ev": 1.988, "largest_force_left_ev_angstrom": 0.084, "structure_from_learned_potential": {"lattice_angstrom": [[9.567, 5.524, 0.0], [-9.567, 5.524, 0.0], [0.0, 0.0, 48.386]], "sites_fractional": [["Ga", 0.0018, 0.5027, 0.5796], ["Ga", 0.1676, 0.8386, 0.578], ["Ga", 0.0002, 0.0038, 0.5816], ["Ga", 0.1614, 0.3369, 0.5814], ["Ga", 0.3378, 0.6693, 0.5736], ["Ga", 0.3323, 0.1669, 0.5781], ["Ga", 0.4969, 0.4912, 0.5819], ["Ga", 0.6724, 0.8385, 0.5787], ["Ga", 0.4979, 0.9979, 0.5791], ["Ga", 0.6669, 0.3312, 0.5769], ["Ga", 0.8289, 0.6671, 0.5787], ["Ga", 0.8366, 0.1678, 0.5826], ["N", 0.1698, 0.6696, 0.5666], ["N", 0.3331, 0.0013, 0.5651], ["N", 0.1665, 0.1722, 0.5672], ["N", 0.3354, 0.4997, 0.5673], ["N", 0.5047, 0.8333, 0.565], ["N", 0.4999, 0.3317, 0.5657], ["N", 0.6592, 0.6624, 0.5671], ["N", 0.8379, 0.0053, 0.5662], ["N", 0.668, 0.1635, 0.5671], ["N", 0.8337, 0.5018, 0.566], ["N", 0.9963, 0.8344, 0.5666], ["N", 0.9955, 0.3355, 0.5664], ["Ga", 0.1657, 0.6667, 0.5255], ["Ga", 0.3337, 0.0004, 0.5255], ["Ga", 0.1658, 0.1672, 0.5267], ["Ga", 0.3337, 0.4979, 0.5262], ["Ga", 0.5021, 0.8345, 0.525], ["Ga", 0.4998, 0.3334, 0.5257], ["Ga", 0.6649, 0.6656, 0.5266], ["Ga", 0.8349, 0.0018, 0.5264], ["Ga", 0.6679, 0.1657, 0.5265], ["Ga", 0.8336, 0.5006, 0.5259], ["Ga", 0.9988, 0.8341, 0.5263], ["Ga", 0.9987, 0.3327, 0.5266], ["N", 0.0, 0.5, 0.513], ["N", 0.1667, 0.8333, 0.513], ["N", 0.0, 0.0, 0.513], ["N", 0.1667, 0.3333, 0.513], ["N", 0.3333, 0.6667, 0.513], ["N", 0.3333, 0.1667, 0.513], ["N", 0.5, 0.5, 0.513], ["N", 0.6667, 0.8333, 0.513], ["N", 0.5, 0.0, 0.513], ["N", 0.6667, 0.3333, 0.513], ["N", 0.8333, 0.6667, 0.513], ["N", 0.8333, 0.1667, 0.513], ["Ga", 0.0, 0.5, 0.4725], ["Ga", 0.1667, 0.8333, 0.4725], ["Ga", 0.0, 0.0, 0.4725], ["Ga", 0.1667, 0.3333, 0.4725], ["Ga", 0.3333, 0.6667, 0.4725], ["Ga", 0.3333, 0.1667, 0.4725], ["Ga", 0.5, 0.5, 0.4725], ["Ga", 0.6667, 0.8333, 0.4725], ["Ga", 0.5, 0.0, 0.4725], ["Ga", 0.6667, 0.3333, 0.4725], ["Ga", 0.8333, 0.6667, 0.4725], ["Ga", 0.8333, 0.1667, 0.4725], ["N", 0.1667, 0.6667, 0.4593], ["N", 0.3333, 1.0, 0.4593], ["N", 0.1667, 0.1667, 0.4593], ["N", 0.3333, 0.5, 0.4593], ["N", 0.5, 0.8333, 0.4593], ["N", 0.5, 0.3333, 0.4593], ["N", 0.6667, 0.6667, 0.4593], ["N", 0.8333, 1.0, 0.4593], ["N", 0.6667, 0.1667, 0.4593], ["N", 0.8333, 0.5, 0.4593], ["N", 0.0, 0.8333, 0.4593], ["N", 1.0, 0.3333, 0.4593], ["Ga", 0.1667, 0.6667, 0.4188], ["Ga", 0.3333, 1.0, 0.4188], ["Ga", 0.1667, 0.1667, 0.4188], ["Ga", 0.3333, 0.5, 0.4188], ["Ga", 0.5, 0.8333, 0.4188], ["Ga", 0.5, 0.3333, 0.4188], ["Ga", 0.6667, 0.6667, 0.4188], ["Ga", 0.8333, 1.0, 0.4188], ["Ga", 0.6667, 0.1667, 0.4188], ["Ga", 0.8333, 0.5, 0.4188], ["Ga", 0.0, 0.8333, 0.4188], ["Ga", 1.0, 0.3333, 0.4188], ["N", 0.0, 0.5, 0.4056], ["N", 0.1667, 0.8333, 0.4056], ["N", 0.0, 0.0, 0.4056], ["N", 0.1667, 0.3333, 0.4056], ["N", 0.3333, 0.6667, 0.4056], ["N", 0.3333, 0.1667, 0.4056], ["N", 0.5, 0.5, 0.4056], ["N", 0.6667, 0.8333, 0.4056], ["N", 0.5, 0.0, 0.4056], ["N", 0.6667, 0.3333, 0.4056], ["N", 0.8333, 0.6667, 0.4056], ["N", 0.8333, 0.1667, 0.4056], ["Ga", 0.0, 0.5, 0.3652], ["Ga", 0.1667, 0.8333, 0.3652], ["Ga", 0.0, 0.0, 0.3652], ["Ga", 0.1667, 0.3333, 0.3652], ["Ga", 0.3333, 0.6667, 0.3652], ["Ga", 0.3333, 0.1667, 0.3652], ["Ga", 0.5, 0.5, 0.3652], ["Ga", 0.6667, 0.8333, 0.3652], ["Ga", 0.5, 0.0, 0.3652], ["Ga", 0.6667, 0.3333, 0.3652], ["Ga", 0.8333, 0.6667, 0.3652], ["Ga", 0.8333, 0.1667, 0.3652], ["N", 0.1667, 0.6667, 0.3519], ["N", 0.3333, 1.0, 0.3519], ["N", 0.1667, 0.1667, 0.3519], ["N", 0.3333, 0.5, 0.3519], ["N", 0.5, 0.8333, 0.3519], ["N", 0.5, 0.3333, 0.3519], ["N", 0.6667, 0.6667, 0.3519], ["N", 0.8333, 1.0, 0.3519], ["N", 0.6667, 0.1667, 0.3519], ["N", 0.8333, 0.5, 0.3519], ["N", 0.0, 0.8333, 0.3519], ["N", 1.0, 0.3333, 0.3519], ["H", 0.3333, 1.0, 0.3309], ["H", 0.1667, 0.1667, 0.3309], ["H", 0.3333, 0.5, 0.3309], ["H", 0.5, 0.8333, 0.3309], ["H", 0.6667, 0.6667, 0.3309], ["H", 0.6667, 0.1667, 0.3309], ["H", 0.8333, 0.5, 0.3309], ["H", 0.0, 0.8333, 0.3309], ["H", 1.0, 0.3333, 0.3309], ["Ga", 0.005, 0.5023, 0.0021], ["Ga", 0.1642, 0.8318, 0.0], ["Ga", 0.999, 0.0036, 0.9997], ["Ga", 0.1636, 0.3316, 0.999], ["Ga", 0.3329, 0.6623, 0.9985], ["Ga", 0.3382, 0.1702, 0.0009], ["Ga", 0.4964, 0.4999, 0.0005], ["Ga", 0.6673, 0.8349, 0.9993], ["Ga", 0.4972, 0.9961, 0.0005], ["Ga", 0.6676, 0.3348, 0.9994], ["Ga", 0.8313, 0.6703, 0.9974], ["Ga", 0.8304, 0.17, 0.0024], ["N", 0.1718, 0.6704, 0.0133], ["N", 0.3304, 0.9984, 0.0132], ["N", 0.1688, 0.1676, 0.0126], ["N", 0.3285, 0.4971, 0.0133], ["N", 0.499, 0.8298, 0.0129], ["N", 0.5037, 0.3367, 0.0138], ["N", 0.6652, 0.6672, 0.0126], ["N", 0.8307, 0.0012, 0.0138], ["N", 0.6601, 0.1658, 0.0136], ["N", 0.8348, 0.5044, 0.0122], ["N", 0.9984, 0.8346, 0.0123], ["N", 0.0018, 0.3345, 0.0147], ["Ga", 0.1684, 0.6677, 0.0536], ["Ga", 0.3329, 0.9996, 0.0536], ["Ga", 0.167, 0.1671, 0.0532], ["Ga", 0.3324, 0.4996, 0.0534], ["Ga", 0.4999, 0.8323, 0.0532], ["Ga", 0.5009, 0.334, 0.0537], ["Ga", 0.6668, 0.6668, 0.0531], ["Ga", 0.8327, 0.9996, 0.0537], ["Ga", 0.6654, 0.1667, 0.0538], ["Ga", 0.8331, 0.501, 0.053], ["Ga", 0.9995, 0.8332, 0.053], ["Ga", 0.0011, 0.3336, 0.0543], ["N", 0.0, 0.5, 0.0669], ["N", 0.1667, 0.8333, 0.0669], ["N", 0.0, 0.0, 0.0669], ["N", 0.1667, 0.3333, 0.0669], ["N", 0.3333, 0.6667, 0.0669], ["N", 0.3333, 0.1667, 0.0669], ["N", 0.5, 0.5, 0.0669], ["N", 0.6667, 0.8333, 0.0669], ["N", 0.5, 0.0, 0.0669], ["N", 0.6667, 0.3333, 0.0669], ["N", 0.8333, 0.6667, 0.0669], ["N", 0.8333, 0.1667, 0.0669], ["Ga", 0.0, 0.5, 0.1074], ["Ga", 0.1667, 0.8333, 0.1074], ["Ga", 0.0, 0.0, 0.1074], ["Ga", 0.1667, 0.3333, 0.1074], ["Ga", 0.3333, 0.6667, 0.1074], ["Ga", 0.3333, 0.1667, 0.1074], ["Ga", 0.5, 0.5, 0.1074], ["Ga", 0.6667, 0.8333, 0.1074], ["Ga", 0.5, 0.0, 0.1074], ["Ga", 0.6667, 0.3333, 0.1074], ["Ga", 0.8333, 0.6667, 0.1074], ["Ga", 0.8333, 0.1667, 0.1074], ["N", 0.1667, 0.6667, 0.1206], ["N", 0.3333, 1.0, 0.1206], ["N", 0.1667, 0.1667, 0.1206], ["N", 0.3333, 0.5, 0.1206], ["N", 0.5, 0.8333, 0.1206], ["N", 0.5, 0.3333, 0.1206], ["N", 0.6667, 0.6667, 0.1206], ["N", 0.8333, 1.0, 0.1206], ["N", 0.6667, 0.1667, 0.1206], ["N", 0.8333, 0.5, 0.1206], ["N", 0.0, 0.8333, 0.1206], ["N", 1.0, 0.3333, 0.1206], ["Ga", 0.1667, 0.6667, 0.161], ["Ga", 0.3333, 1.0, 0.161], ["Ga", 0.1667, 0.1667, 0.161], ["Ga", 0.3333, 0.5, 0.161], ["Ga", 0.5, 0.8333, 0.161], ["Ga", 0.5, 0.3333, 0.161], ["Ga", 0.6667, 0.6667, 0.161], ["Ga", 0.8333, 1.0, 0.161], ["Ga", 0.6667, 0.1667, 0.161], ["Ga", 0.8333, 0.5, 0.161], ["Ga", 0.0, 0.8333, 0.161], ["Ga", 1.0, 0.3333, 0.161], ["N", 0.0, 0.5, 0.1743], ["N", 0.1667, 0.8333, 0.1743], ["N", 0.0, 0.0, 0.1743], ["N", 0.1667, 0.3333, 0.1743], ["N", 0.3333, 0.6667, 0.1743], ["N", 0.3333, 0.1667, 0.1743], ["N", 0.5, 0.5, 0.1743], ["N", 0.6667, 0.8333, 0.1743], ["N", 0.5, 0.0, 0.1743], ["N", 0.6667, 0.3333, 0.1743], ["N", 0.8333, 0.6667, 0.1743], ["N", 0.8333, 0.1667, 0.1743], ["Ga", 0.0, 0.5, 0.2147], ["Ga", 0.1667, 0.8333, 0.2147], ["Ga", 0.0, 0.0, 0.2147], ["Ga", 0.1667, 0.3333, 0.2147], ["Ga", 0.3333, 0.6667, 0.2147], ["Ga", 0.3333, 0.1667, 0.2147], ["Ga", 0.5, 0.5, 0.2147], ["Ga", 0.6667, 0.8333, 0.2147], ["Ga", 0.5, 0.0, 0.2147], ["Ga", 0.6667, 0.3333, 0.2147], ["Ga", 0.8333, 0.6667, 0.2147], ["Ga", 0.8333, 0.1667, 0.2147], ["N", 0.1667, 0.6667, 0.2279], ["N", 0.3333, 1.0, 0.2279], ["N", 0.1667, 0.1667, 0.2279], ["N", 0.3333, 0.5, 0.2279], ["N", 0.5, 0.8333, 0.2279], ["N", 0.5, 0.3333, 0.2279], ["N", 0.6667, 0.6667, 0.2279], ["N", 0.8333, 1.0, 0.2279], ["N", 0.6667, 0.1667, 0.2279], ["N", 0.8333, 0.5, 0.2279], ["N", 0.0, 0.8333, 0.2279], ["N", 1.0, 0.3333, 0.2279], ["H", 0.3333, 1.0, 0.249], ["H", 0.1667, 0.1667, 0.249], ["H", 0.3333, 0.5, 0.249], ["H", 0.5, 0.8333, 0.249], ["H", 0.6667, 0.6667, 0.249], ["H", 0.6667, 0.1667, 0.249], ["H", 0.8333, 0.5, 0.249], ["H", 0.0, 0.8333, 0.249], ["H", 1.0, 0.3333, 0.249], ["O", 0.1706, 0.8321, 0.9606], ["O", 0.0902, 0.7072, 0.6608], ["Ga", 0.5071, 0.3423, 0.9443], ["O", 0.9924, 0.6436, 0.8201], ["Ga", 0.0983, 0.6654, 0.9395], ["Be", 0.5308, 0.7634, 0.891], ["O", 0.3553, 0.8976, 0.8574], ["O", 0.1575, 0.3998, 0.6155], ["O", 0.678, 0.8481, 0.8774], ["O", 0.6334, 0.4641, 0.9153], ["Ga", 0.433, 0.1562, 0.6889], ["Ga", 0.8344, 0.8791, 0.9413], ["Ga", 0.5191, 0.9794, 0.6479], ["O", 0.0257, 0.021, 0.6195], ["O", 0.6639, 0.8433, 0.9603], ["Ga", 0.6374, 0.9981, 0.7904], ["O", 0.3663, 0.4054, 0.8143], ["Ga", 0.5956, 0.6875, 0.7837], ["Ga", 0.9256, 0.0265, 0.8284], ["Ga", 0.5285, 0.5968, 0.7227], ["O", 0.6401, 0.7779, 0.7089], ["Ga", 0.3339, 0.9986, 0.9479], ["O", 0.8192, 0.0952, 0.8052], ["Ga", 0.4897, 0.4685, 0.8958], ["Ga", 0.3794, 0.0285, 0.8308], ["Ga", 0.2633, 0.5923, 0.8906], ["O", 0.6063, 0.263, 0.7146], ["Ga", 0.7021, 0.4364, 0.6987], ["O", 0.53, 0.1442, 0.6583], ["O", 0.4893, 0.5624, 0.7578], ["O", 0.6599, 0.871, 0.768], ["O", 0.654, 0.9453, 0.6623], ["Ga", 0.311, 0.4481, 0.9391], ["Ga", 0.7969, 0.6186, 0.9254], ["O", 0.3831, 0.169, 0.9637], ["O", 0.5402, 0.727, 0.8179], ["O", 0.3657, 0.3292, 0.919], ["O", 0.8648, 0.1677, 0.62], ["Ga", 0.9663, 0.1882, 0.9452], ["O", 0.6843, 0.6074, 0.8036], ["O", 0.8591, 0.3486, 0.7656], ["O", 0.3475, 0.6471, 0.9598], ["O", 0.3367, 0.1485, 0.6162], ["Ga", 0.7312, 0.2354, 0.7374], ["O", 0.3393, 0.0244, 0.9117], ["O", 0.0536, 0.3857, 0.8162], ["Ga", 0.2011, 0.4478, 0.6977], ["Ga", 0.1366, 0.8416, 0.7429], ["Be", 0.0886, 0.6999, 0.6303], ["O", 0.4637, 0.9326, 0.6133], ["Ga", 0.7052, 0.7167, 0.6378], ["Ga", 0.0094, 0.3435, 0.8878], ["O", 0.54, 0.6474, 0.6566], ["Ga", 0.1744, 0.7613, 0.794], ["Ga", 0.588, 0.6093, 0.8374], ["Ga", 0.1055, 0.9966, 0.7927], ["O", 0.3442, 0.0111, 0.7138], ["Ga", 0.8258, 0.03, 0.8839], ["O", 0.2414, 0.3676, 0.6658], ["Ga", 0.8145, 0.4927, 0.6304], ["O", 0.1001, 0.7457, 0.7102], ["O", 0.6705, 0.3319, 0.6157], ["O", 0.8732, 0.0415, 0.9199], ["O", 0.0343, 0.6755, 0.766], ["Be", 0.417, 0.331, 0.8349], ["O", 0.4945, 0.9546, 0.8139], ["O", 0.429, 0.2037, 0.8331], ["O", 0.1327, 0.4859, 0.7345], ["O", 0.4673, 0.9568, 0.9628], ["O", 0.4809, 0.434, 0.6193], ["Ga", 0.9948, 0.5622, 0.6854], ["O", 0.8138, 0.4901, 0.6675], ["O", 0.6911, 0.5901, 0.7087], ["O", 0.5362, 0.9165, 0.7175], ["O", 0.1347, 0.2754, 0.7174], ["O", 0.8769, 0.4702, 0.7167], ["O", 0.1484, 0.3216, 0.9603], ["O", 0.0907, 0.5139, 0.8689], ["O", 0.1874, 0.4219, 0.9068], ["O", 0.6804, 0.3544, 0.9605], ["Ga", 0.805, 0.7871, 0.6974], ["O", 0.0877, 0.2819, 0.772], ["O", 0.6002, 0.0947, 0.7615], ["Ga", 0.3617, 0.8941, 0.8952], ["O", 0.1523, 0.8416, 0.6157], ["O", 0.4073, 0.6904, 0.8664], ["O", 0.4648, 0.4659, 0.9635], ["O", 0.9082, 0.1956, 0.8651], ["O", 0.7245, 0.8585, 0.6152], ["O", 0.2154, 0.9321, 0.8091], ["O", 0.9767, 0.0234, 0.9628], ["Be", 0.1237, 0.3477, 0.7439], ["Ga", 0.5056, 0.788, 0.6854], ["Ga", 0.5012, 0.2689, 0.635], ["O", 0.7872, 0.6347, 0.617], ["O", 0.8296, 0.7802, 0.9085], ["Ga", 0.4944, 0.8159, 0.946], ["O", 0.3773, 0.8332, 0.6698], ["O", 0.924, 0.878, 0.8069], ["O", 0.8876, 0.9506, 0.7182], ["Ga", 0.1717, 0.0049, 0.6334], ["O", 0.0226, 0.5136, 0.9643], ["O", 0.2933, 0.8478, 0.7609], ["Ga", 0.0657, 0.3138, 0.6468], ["O", 0.9229, 0.5594, 0.9227], ["O", 0.838, 0.2121, 0.966], ["O", 0.8459, 0.8334, 0.6617], ["O", 0.0588, 0.4407, 0.6752], ["Ga", 0.9944, 0.5171, 0.7473], ["O", 0.8278, 0.7091, 0.96], ["O", 0.9222, 0.9591, 0.8625], ["Ga", 0.1907, 0.3294, 0.8055], ["Ga", 0.7073, 0.942, 0.7315], ["Ga", 0.0767, 0.547, 0.8332], ["Ga", 0.861, 0.7001, 0.8215], ["Ga", 0.829, 0.0104, 0.6421], ["O", 0.7654, 0.6819, 0.8544], ["O", 0.9636, 0.1442, 0.667], ["O", 0.3861, 0.5908, 0.7011], ["Ga", 0.4179, 0.4594, 0.6539], ["O", 0.4919, 0.4516, 0.8585], ["O", 0.2258, 0.7152, 0.9107], ["O", 0.2456, 0.6736, 0.8152], ["O", 0.991, 0.5525, 0.6162], ["O", 0.5056, 0.87, 0.9097], ["Ga", 0.9686, 0.132, 0.705], ["O", 0.2399, 0.0184, 0.6681], ["O", 0.1048, 0.1385, 0.8141], ["Ga", 0.4416, 0.9695, 0.7403], ["O", 0.4893, 0.3417, 0.6713], ["O", 0.9101, 0.2981, 0.9194], ["O", 0.4633, 0.6127, 0.9095], ["Be", 0.8015, 0.8056, 0.8757], ["Ga", 0.2293, 0.8565, 0.683], ["Ga", 0.4156, 0.7836, 0.8344], ["O", 0.1122, 0.9791, 0.756], ["Ga", 0.9308, 0.2698, 0.7897], ["Ga", 0.8542, 0.3807, 0.9455], ["O", 0.8194, 0.1389, 0.7249]]}, "structure_after_r2scan": {"lattice_angstrom": [[9.567, 5.524, 0.0], [-9.567, 5.524, 0.0], [0.0, 0.0, 48.386]], "sites_fractional": [["Ga", 0.0025, 0.5024, 0.5798], ["Ga", 0.168, 0.8379, 0.5782], ["Ga", 0.0012, 0.0031, 0.5818], ["Ga", 0.1622, 0.3356, 0.5819], ["Ga", 0.3387, 0.6689, 0.5742], ["Ga", 0.3334, 0.1663, 0.5784], ["Ga", 0.4977, 0.4905, 0.5822], ["Ga", 0.6736, 0.8379, 0.5791], ["Ga", 0.4986, 0.9963, 0.5795], ["Ga", 0.6679, 0.3305, 0.5774], ["Ga", 0.8298, 0.6666, 0.5791], ["Ga", 0.8363, 0.1657, 0.5828], ["N", 0.1704, 0.6691, 0.5667], ["N", 0.3342, 0.0005, 0.5653], ["N", 0.1677, 0.1714, 0.5674], ["N", 0.3357, 0.4988, 0.5676], ["N", 0.5057, 0.8327, 0.5652], ["N", 0.501, 0.3313, 0.566], ["N", 0.6604, 0.6619, 0.5673], ["N", 0.8387, 0.004, 0.5663], ["N", 0.6682, 0.1628, 0.5672], ["N", 0.8344, 0.5013, 0.5662], ["N", 0.9969, 0.8337, 0.5667], ["N", 0.9967, 0.3349, 0.5669], ["Ga", 0.1659, 0.6668, 0.5256], ["Ga", 0.3339, 0.0005, 0.5257], ["Ga", 0.166, 0.1671, 0.5269], ["Ga", 0.3337, 0.4979, 0.5264], ["Ga", 0.5022, 0.8345, 0.5252], ["Ga", 0.4999, 0.3333, 0.5259], ["Ga", 0.6651, 0.6656, 0.5267], ["Ga", 0.8351, 0.0016, 0.5265], ["Ga", 0.6678, 0.1657, 0.5267], ["Ga", 0.8336, 0.5005, 0.526], ["Ga", 0.9988, 0.8341, 0.5264], ["Ga", 0.9988, 0.3326, 0.5268], ["N", 0.0, 0.5, 0.513], ["N", 0.1667, 0.8333, 0.513], ["N", 0.0, 0.0, 0.513], ["N", 0.1667, 0.3333, 0.513], ["N", 0.3333, 0.6667, 0.513], ["N", 0.3333, 0.1667, 0.513], ["N", 0.5, 0.5, 0.513], ["N", 0.6667, 0.8333, 0.513], ["N", 0.5, 0.0, 0.513], ["N", 0.6667, 0.3333, 0.513], ["N", 0.8333, 0.6667, 0.513], ["N", 0.8333, 0.1667, 0.513], ["Ga", 0.0, 0.5, 0.4725], ["Ga", 0.1667, 0.8333, 0.4725], ["Ga", 0.0, 0.0, 0.4725], ["Ga", 0.1667, 0.3333, 0.4725], ["Ga", 0.3333, 0.6667, 0.4725], ["Ga", 0.3333, 0.1667, 0.4725], ["Ga", 0.5, 0.5, 0.4725], ["Ga", 0.6667, 0.8333, 0.4725], ["Ga", 0.5, 0.0, 0.4725], ["Ga", 0.6667, 0.3333, 0.4725], ["Ga", 0.8333, 0.6667, 0.4725], ["Ga", 0.8333, 0.1667, 0.4725], ["N", 0.1667, 0.6667, 0.4593], ["N", 0.3333, 1.0, 0.4593], ["N", 0.1667, 0.1667, 0.4593], ["N", 0.3333, 0.5, 0.4593], ["N", 0.5, 0.8333, 0.4593], ["N", 0.5, 0.3333, 0.4593], ["N", 0.6667, 0.6667, 0.4593], ["N", 0.8333, 1.0, 0.4593], ["N", 0.6667, 0.1667, 0.4593], ["N", 0.8333, 0.5, 0.4593], ["N", 0.0, 0.8333, 0.4593], ["N", 1.0, 0.3333, 0.4593], ["Ga", 0.1667, 0.6667, 0.4188], ["Ga", 0.3333, 1.0, 0.4188], ["Ga", 0.1667, 0.1667, 0.4188], ["Ga", 0.3333, 0.5, 0.4188], ["Ga", 0.5, 0.8333, 0.4188], ["Ga", 0.5, 0.3333, 0.4188], ["Ga", 0.6667, 0.6667, 0.4188], ["Ga", 0.8333, 1.0, 0.4188], ["Ga", 0.6667, 0.1667, 0.4188], ["Ga", 0.8333, 0.5, 0.4188], ["Ga", 0.0, 0.8333, 0.4188], ["Ga", 1.0, 0.3333, 0.4188], ["N", 0.0, 0.5, 0.4056], ["N", 0.1667, 0.8333, 0.4056], ["N", 0.0, 0.0, 0.4056], ["N", 0.1667, 0.3333, 0.4056], ["N", 0.3333, 0.6667, 0.4056], ["N", 0.3333, 0.1667, 0.4056], ["N", 0.5, 0.5, 0.4056], ["N", 0.6667, 0.8333, 0.4056], ["N", 0.5, 0.0, 0.4056], ["N", 0.6667, 0.3333, 0.4056], ["N", 0.8333, 0.6667, 0.4056], ["N", 0.8333, 0.1667, 0.4056], ["Ga", 0.0, 0.5, 0.3652], ["Ga", 0.1667, 0.8333, 0.3652], ["Ga", 0.0, 0.0, 0.3652], ["Ga", 0.1667, 0.3333, 0.3652], ["Ga", 0.3333, 0.6667, 0.3652], ["Ga", 0.3333, 0.1667, 0.3652], ["Ga", 0.5, 0.5, 0.3652], ["Ga", 0.6667, 0.8333, 0.3652], ["Ga", 0.5, 0.0, 0.3652], ["Ga", 0.6667, 0.3333, 0.3652], ["Ga", 0.8333, 0.6667, 0.3652], ["Ga", 0.8333, 0.1667, 0.3652], ["N", 0.1667, 0.6667, 0.3519], ["N", 0.3333, 1.0, 0.3519], ["N", 0.1667, 0.1667, 0.3519], ["N", 0.3333, 0.5, 0.3519], ["N", 0.5, 0.8333, 0.3519], ["N", 0.5, 0.3333, 0.3519], ["N", 0.6667, 0.6667, 0.3519], ["N", 0.8333, 1.0, 0.3519], ["N", 0.6667, 0.1667, 0.3519], ["N", 0.8333, 0.5, 0.3519], ["N", 0.0, 0.8333, 0.3519], ["N", 1.0, 0.3333, 0.3519], ["H", 0.3333, 1.0, 0.3309], ["H", 0.1667, 0.1667, 0.3309], ["H", 0.3333, 0.5, 0.3309], ["H", 0.5, 0.8333, 0.3309], ["H", 0.6667, 0.6667, 0.3309], ["H", 0.6667, 0.1667, 0.3309], ["H", 0.8333, 0.5, 0.3309], ["H", 0.0, 0.8333, 0.3309], ["H", 1.0, 0.3333, 0.3309], ["Ga", 0.0049, 0.5019, 0.0022], ["Ga", 0.164, 0.8317, 0.0002], ["Ga", 0.9992, 0.0036, 0.9999], ["Ga", 0.1639, 0.3318, 0.999], ["Ga", 0.3329, 0.6618, 0.9987], ["Ga", 0.3385, 0.1701, 0.0013], ["Ga", 0.4965, 0.4994, 0.0007], ["Ga", 0.6673, 0.8345, 0.9998], ["Ga", 0.4974, 0.9956, 0.0009], ["Ga", 0.6679, 0.3345, 0.9996], ["Ga", 0.831, 0.6698, 0.9979], ["Ga", 0.8308, 0.1698, 0.0024], ["N", 0.1718, 0.6704, 0.0134], ["N", 0.3306, 0.998, 0.0134], ["N", 0.1691, 0.1679, 0.0127], ["N", 0.3287, 0.4968, 0.0134], ["N", 0.4989, 0.8293, 0.0132], ["N", 0.5041, 0.3363, 0.0139], ["N", 0.6651, 0.6669, 0.0128], ["N", 0.8311, 0.0013, 0.0139], ["N", 0.6605, 0.1656, 0.0136], ["N", 0.835, 0.5041, 0.0124], ["N", 0.9985, 0.8347, 0.0124], ["N", 0.0022, 0.3346, 0.0147], ["Ga", 0.1684, 0.6677, 0.0536], ["Ga", 0.3328, 0.9995, 0.0536], ["Ga", 0.1669, 0.1672, 0.0533], ["Ga", 0.3322, 0.4995, 0.0534], ["Ga", 0.4998, 0.8322, 0.0534], ["Ga", 0.501, 0.334, 0.0538], ["Ga", 0.6667, 0.6668, 0.0532], ["Ga", 0.8327, 0.9997, 0.0538], ["Ga", 0.6654, 0.1667, 0.0538], ["Ga", 0.8331, 0.501, 0.0531], ["Ga", 0.9995, 0.8333, 0.0531], ["Ga", 0.0012, 0.3337, 0.0542], ["N", 0.0, 0.5, 0.0669], ["N", 0.1667, 0.8333, 0.0669], ["N", 0.0, 0.0, 0.0669], ["N", 0.1667, 0.3333, 0.0669], ["N", 0.3333, 0.6667, 0.0669], ["N", 0.3333, 0.1667, 0.0669], ["N", 0.5, 0.5, 0.0669], ["N", 0.6667, 0.8333, 0.0669], ["N", 0.5, 0.0, 0.0669], ["N", 0.6667, 0.3333, 0.0669], ["N", 0.8333, 0.6667, 0.0669], ["N", 0.8333, 0.1667, 0.0669], ["Ga", 0.0, 0.5, 0.1074], ["Ga", 0.1667, 0.8333, 0.1074], ["Ga", 0.0, 0.0, 0.1074], ["Ga", 0.1667, 0.3333, 0.1074], ["Ga", 0.3333, 0.6667, 0.1074], ["Ga", 0.3333, 0.1667, 0.1074], ["Ga", 0.5, 0.5, 0.1074], ["Ga", 0.6667, 0.8333, 0.1074], ["Ga", 0.5, 0.0, 0.1074], ["Ga", 0.6667, 0.3333, 0.1074], ["Ga", 0.8333, 0.6667, 0.1074], ["Ga", 0.8333, 0.1667, 0.1074], ["N", 0.1667, 0.6667, 0.1206], ["N", 0.3333, 1.0, 0.1206], ["N", 0.1667, 0.1667, 0.1206], ["N", 0.3333, 0.5, 0.1206], ["N", 0.5, 0.8333, 0.1206], ["N", 0.5, 0.3333, 0.1206], ["N", 0.6667, 0.6667, 0.1206], ["N", 0.8333, 1.0, 0.1206], ["N", 0.6667, 0.1667, 0.1206], ["N", 0.8333, 0.5, 0.1206], ["N", 0.0, 0.8333, 0.1206], ["N", 1.0, 0.3333, 0.1206], ["Ga", 0.1667, 0.6667, 0.161], ["Ga", 0.3333, 1.0, 0.161], ["Ga", 0.1667, 0.1667, 0.161], ["Ga", 0.3333, 0.5, 0.161], ["Ga", 0.5, 0.8333, 0.161], ["Ga", 0.5, 0.3333, 0.161], ["Ga", 0.6667, 0.6667, 0.161], ["Ga", 0.8333, 1.0, 0.161], ["Ga", 0.6667, 0.1667, 0.161], ["Ga", 0.8333, 0.5, 0.161], ["Ga", 0.0, 0.8333, 0.161], ["Ga", 1.0, 0.3333, 0.161], ["N", 0.0, 0.5, 0.1743], ["N", 0.1667, 0.8333, 0.1743], ["N", 0.0, 0.0, 0.1743], ["N", 0.1667, 0.3333, 0.1743], ["N", 0.3333, 0.6667, 0.1743], ["N", 0.3333, 0.1667, 0.1743], ["N", 0.5, 0.5, 0.1743], ["N", 0.6667, 0.8333, 0.1743], ["N", 0.5, 0.0, 0.1743], ["N", 0.6667, 0.3333, 0.1743], ["N", 0.8333, 0.6667, 0.1743], ["N", 0.8333, 0.1667, 0.1743], ["Ga", 0.0, 0.5, 0.2147], ["Ga", 0.1667, 0.8333, 0.2147], ["Ga", 0.0, 0.0, 0.2147], ["Ga", 0.1667, 0.3333, 0.2147], ["Ga", 0.3333, 0.6667, 0.2147], ["Ga", 0.3333, 0.1667, 0.2147], ["Ga", 0.5, 0.5, 0.2147], ["Ga", 0.6667, 0.8333, 0.2147], ["Ga", 0.5, 0.0, 0.2147], ["Ga", 0.6667, 0.3333, 0.2147], ["Ga", 0.8333, 0.6667, 0.2147], ["Ga", 0.8333, 0.1667, 0.2147], ["N", 0.1667, 0.6667, 0.2279], ["N", 0.3333, 1.0, 0.2279], ["N", 0.1667, 0.1667, 0.2279], ["N", 0.3333, 0.5, 0.2279], ["N", 0.5, 0.8333, 0.2279], ["N", 0.5, 0.3333, 0.2279], ["N", 0.6667, 0.6667, 0.2279], ["N", 0.8333, 1.0, 0.2279], ["N", 0.6667, 0.1667, 0.2279], ["N", 0.8333, 0.5, 0.2279], ["N", 0.0, 0.8333, 0.2279], ["N", 1.0, 0.3333, 0.2279], ["H", 0.3333, 1.0, 0.249], ["H", 0.1667, 0.1667, 0.249], ["H", 0.3333, 0.5, 0.249], ["H", 0.5, 0.8333, 0.249], ["H", 0.6667, 0.6667, 0.249], ["H", 0.6667, 0.1667, 0.249], ["H", 0.8333, 0.5, 0.249], ["H", 0.0, 0.8333, 0.249], ["H", 1.0, 0.3333, 0.249], ["O", 0.1706, 0.8331, 0.9607], ["O", 0.0988, 0.7103, 0.6611], ["Ga", 0.5052, 0.3398, 0.9444], ["O", 0.9967, 0.6478, 0.8207], ["Ga", 0.0956, 0.666, 0.9397], ["Be", 0.5275, 0.7575, 0.8916], ["O", 0.3614, 0.9003, 0.858], ["O", 0.1616, 0.394, 0.6166], ["O", 0.6748, 0.8431, 0.8776], ["O", 0.6318, 0.4609, 0.9156], ["Ga", 0.4463, 0.1629, 0.6896], ["Ga", 0.8339, 0.8785, 0.9418], ["Ga", 0.525, 0.9799, 0.6482], ["O", 0.027, 0.0205, 0.6197], ["O", 0.6634, 0.8421, 0.9609], ["Ga", 0.6426, 0.9996, 0.7912], ["O", 0.3715, 0.4055, 0.8141], ["Ga", 0.5998, 0.6883, 0.7846], ["Ga", 0.9299, 0.0316, 0.8306], ["Ga", 0.537, 0.5997, 0.7231], ["O", 0.6478, 0.7816, 0.7099], ["Ga", 0.3355, 0.9985, 0.9482], ["O", 0.8225, 0.0978, 0.8065], ["Ga", 0.4887, 0.4669, 0.8963], ["Ga", 0.3859, 0.0312, 0.8313], ["Ga", 0.2546, 0.593, 0.8902], ["O", 0.6184, 0.2673, 0.7148], ["Ga", 0.7162, 0.4429, 0.6998], ["O", 0.5341, 0.1442, 0.6585], ["O", 0.4986, 0.5643, 0.7583], ["O", 0.6673, 0.873, 0.7692], ["O", 0.659, 0.9477, 0.6637], ["Ga", 0.3128, 0.4512, 0.9391], ["Ga", 0.7935, 0.6162, 0.9259], ["O", 0.3827, 0.1679, 0.9641], ["O", 0.5423, 0.7272, 0.8187], ["O", 0.3633, 0.3282, 0.9194], ["O", 0.8575, 0.1625, 0.6201], ["Ga", 0.9668, 0.1883, 0.9451], ["O", 0.6888, 0.6102, 0.8046], ["O", 0.8659, 0.3505, 0.766], ["O", 0.3474, 0.6457, 0.9601], ["O", 0.339, 0.1484, 0.6166], ["Ga", 0.7373, 0.2351, 0.7382], ["O", 0.3476, 0.0297, 0.9122], ["O", 0.0586, 0.3874, 0.8165], ["Ga", 0.2098, 0.4525, 0.6993], ["Ga", 0.1403, 0.8451, 0.7438], ["Be", 0.0922, 0.7008, 0.6305], ["O", 0.4663, 0.9318, 0.6139], ["Ga", 0.7093, 0.7175, 0.6383], ["Ga", 0.0091, 0.3401, 0.8875], ["O", 0.5484, 0.6463, 0.6583], ["Ga", 0.1787, 0.7662, 0.7948], ["Ga", 0.5917, 0.6111, 0.8384], ["Ga", 0.1067, 0.9986, 0.7943], ["O", 0.3541, 0.0194, 0.7143], ["Ga", 0.8216, 0.0253, 0.8846], ["O", 0.2507, 0.3711, 0.6675], ["Ga", 0.8184, 0.4932, 0.6308], ["O", 0.1088, 0.7533, 0.7108], ["O", 0.6732, 0.3334, 0.6161], ["O", 0.8658, 0.0391, 0.9207], ["O", 0.0402, 0.6782, 0.7666], ["Be", 0.4215, 0.3328, 0.8353], ["O", 0.4987, 0.956, 0.8144], ["O", 0.4368, 0.2066, 0.8344], ["O", 0.1409, 0.4884, 0.7363], ["O", 0.4667, 0.9544, 0.9632], ["O", 0.483, 0.4343, 0.6196], ["Ga", 0.0044, 0.5671, 0.6856], ["O", 0.8221, 0.4936, 0.6679], ["O", 0.7001, 0.5939, 0.7093], ["O", 0.5422, 0.918, 0.7194], ["O", 0.1385, 0.277, 0.7183], ["O", 0.889, 0.4796, 0.7172], ["O", 0.1492, 0.3231, 0.9603], ["O", 0.084, 0.5114, 0.869], ["O", 0.1885, 0.4235, 0.9063], ["O", 0.6803, 0.3532, 0.9608], ["Ga", 0.8107, 0.7902, 0.6974], ["O", 0.0909, 0.2795, 0.7728], ["O", 0.6064, 0.0978, 0.7625], ["Ga", 0.3641, 0.8962, 0.8956], ["O", 0.1536, 0.8416, 0.6159], ["O", 0.4036, 0.6858, 0.867], ["O", 0.4645, 0.4639, 0.9639], ["O", 0.9073, 0.1899, 0.8651], ["O", 0.7223, 0.8566, 0.6158], ["O", 0.2187, 0.9355, 0.8105], ["O", 0.9767, 0.0238, 0.9631], ["Be", 0.1271, 0.3473, 0.7449], ["Ga", 0.5109, 0.7946, 0.6874], ["Ga", 0.5036, 0.268, 0.6353], ["O", 0.7918, 0.6357, 0.6175], ["O", 0.8284, 0.7789, 0.9093], ["Ga", 0.495, 0.8141, 0.9462], ["O", 0.3838, 0.8379, 0.671], ["O", 0.9268, 0.8818, 0.8088], ["O", 0.8968, 0.9516, 0.7187], ["Ga", 0.1733, 0.0047, 0.6336], ["O", 0.0224, 0.5145, 0.9645], ["O", 0.2983, 0.855, 0.7619], ["Ga", 0.0779, 0.3183, 0.6488], ["O", 0.9207, 0.5585, 0.923], ["O", 0.84, 0.2138, 0.9661], ["O", 0.8506, 0.8372, 0.6618], ["O", 0.0679, 0.4443, 0.6766], ["Ga", 0.0019, 0.5201, 0.7481], ["O", 0.8274, 0.7078, 0.9605], ["O", 0.9229, 0.9573, 0.8642], ["Ga", 0.1952, 0.3305, 0.806], ["Ga", 0.7152, 0.9433, 0.7329], ["Ga", 0.0787, 0.5483, 0.833], ["Ga", 0.8649, 0.7029, 0.8227], ["Ga", 0.8314, 0.0119, 0.6424], ["O", 0.7678, 0.6811, 0.8555], ["O", 0.9676, 0.147, 0.6675], ["O", 0.3927, 0.5975, 0.7029], ["Ga", 0.4253, 0.4606, 0.6545], ["O", 0.4928, 0.4522, 0.8589], ["O", 0.2225, 0.7176, 0.9107], ["O", 0.2488, 0.6763, 0.8158], ["O", 0.995, 0.5526, 0.6167], ["O", 0.5041, 0.8665, 0.9101], ["Ga", 0.9744, 0.1323, 0.7054], ["O", 0.2414, 0.0206, 0.6684], ["O", 0.1089, 0.1415, 0.8162], ["Ga", 0.4465, 0.9741, 0.7412], ["O", 0.4946, 0.3422, 0.6717], ["O", 0.9124, 0.299, 0.9194], ["O", 0.4679, 0.6125, 0.9106], ["Be", 0.8018, 0.8037, 0.8767], ["Ga", 0.2355, 0.8628, 0.6833], ["Ga", 0.419, 0.7845, 0.8351], ["O", 0.1143, 0.9801, 0.7577], ["Ga", 0.9349, 0.2695, 0.7903], ["Ga", 0.8542, 0.3803, 0.9454], ["O", 0.8264, 0.1392, 0.726]]}, "definitions": "The barrier for holes is the channel's valence edge less the insulator's, and that for electrons is the insulator's conduction edge less the channel's. By our own rule, the glass's valence edge passes over one filled level for every 20 anions, which in oxides usually puts it 0.2 to 0.7 eV under the highest, and with nitrogen can put it further. Its conduction edge passes over up to as many empty levels that are spread over fewer than ten atoms.", "run_times": ["r²SCAN and HSE06 on the channel's crystal (4 atoms): 11 s on 16 vCPUs (Intel Xeon).", "melt, quench and vibrations of the glass with PET-MAD, 6 runs (125 atoms): 1,600 to 3,230 s each on 4 vCPUs (AMD EPYC, Intel Xeon).", "r²SCAN relaxation of the glass in the DFT code, 6 runs (125 atoms): 247 to 411 s each on 16 vCPUs (AMD EPYC, Intel Xeon).", "levels of the glass in the DFT code, once with HSE06 and twice with dielectric-dependent PBE0, 6 runs (125 atoms): 577 to 704 s each on 16 vCPUs (AMD EPYC, Intel Xeon).", "melt and quench of the insulator on the channel with PET-MAD, 10 runs (307 atoms): 766 to 1,980 s each on 16 vCPUs (AMD EPYC, Intel Xeon).", "r²SCAN relaxation of the stack in the DFT code, 10 runs (397 atoms): 268 to 1,470 s each on 16 vCPUs (AMD EPYC, Intel Xeon)."]}